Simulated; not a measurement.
{"formula": "GaAl3Sb4", "space_group": "P-43m", "property": "point defect", "of": {"defect": "Mg on Ga's site"}, "method": {"name": "DD-RSH-CAM supercell at one k-point, with the atoms held where r²SCAN+rVV10 left them after a search in PBEsol, and corrected for its size", "program": "VASP 6.6.1, with our DFT code for the band gap and the permittivities, and pydefect 0.10.1 for the correction", "known_error": "Four deep acceptors' levels were 0.4 to 1.2 eV deeper than measured."}, "notes": ["Charges from +1 to −1 were calculated, in a supercell of 48 atoms whose images lie 10.6 Å apart. There, at one mean-value k-point, away from Γ, VASP relaxed six defect structures with PBEsol, and then, with r²SCAN+rVV10, the best at each charge that the defect held. A relaxation stops, often at its first step in the second functional, once it is predicted to gain under 4 meV more in the first or 8 meV in the second, and that gain is counted. One that runs out of steps may have up to 50 meV left. The size correction (after Kumagai and Oba) uses a static permittivity of 12.5.", "Only the nearest neighbours are listed, so longer bonds may be left out.", "A shallow level's depth isn't the hybrid's own, since the model takes its mass and permittivity from the study in r²SCAN.", "The remaining notes are on the crystal's structure and ground state.", "Without spin–orbit coupling, a narrow gap in r²SCAN+rVV10 of a compound of Sb, Te, Hg or Tl can be too wide as well as too narrow.", "With spin–orbit coupling a gap in r²SCAN+rVV10 is usually too narrow, so it needn't be nearer the real one than the gap without."], "caution": "Some of these results are doubtful; see the notes after them.", "structure": {"cell": {"a": 6.146}, "sites": [["Ga", "1a", 0, 0, 0], ["Al", "3c", 0, 0.5, 0.5], ["Sb", "4e", 0.2494, 0.2494, 0.2494]], "relaxed_in": "r²SCAN+rVV10", "starting_structure": "an ordered model of a disordered alloy, made by putting other elements into a structure from the Materials Project or the Crystallography Open Database and relaxing it with the learned potential PET-OMat"}, "values": {"host_band_gap_eV": 1.23, "stable_charges": [0, -1], "transition_levels": [{"charges": "0/-1", "above_valence_band_eV": 0.04, "below_conduction_band_eV": 1.19, "kind": "shallow acceptor"}]}, "ground_state": {"method": "r²SCAN+rVV10", "program": "our DFT code", "energy_above_hull_meV_per_atom": 2, "magnetic_order": "none"}, "notes_on_the_results": {"notes": ["VASP then ran DD-RSH-CAM on two of the defect's structures and on the perfect cell, with the atoms held. Those are the states that were stable in r²SCAN or might become so, and the hybrid hasn't tested any other charge. The valence-band top is the perfect cell's highest level, moved by r²SCAN's step from its k-point to the true top, and the gap of 1.2 eV is DD-RSH-CAM's by our DFT code. These values leave out spin–orbit coupling, which narrows the ground state's gap by 0.21 eV. DD-RSH-CAM's share of exact exchange falls from 100% at short range to 9% at long range, which is the inverse of the crystal's electronic permittivity, and is half way between at 0.4 Å.", "As the Fermi level rises through the gap, the defect's charge goes from 0 to −1. (0/−1) is shallow: no deeper state of its hole was found, and a hydrogen-like model with a calculated band mass of 0.48 free-electron masses binds it by roughly 0.042 eV. No positive state was found to be stable in the gap.", "Counting from the valence-band top, the study from r²SCAN+rVV10's energies, in HSE06's gap of 1.1 eV, has (0/−1) shallow, about 0.042 eV from the valence-band top by a hydrogen-like model.", "At a charge of −1, it has 4 Sb at 2.75 Å, where Ga had 4 Sb at 2.65 Å.", "In DD-RSH-CAM some of the charge is in a band at a charge of 0, so that state is left out.", "These further numbers aren't settled. A state at a charge of 0 isn't counted, since some of the charge is in a band. If it is counted, then by DD-RSH-CAM's own states, at 0 and −1, (0/−1) lies 0.17 eV inside the valence band. The energy of so spread a hole depends on the cell. At its one k-point, the perfect crystal's highest filled level lies 0.60 eV below the valence-band top, and the hole gains up to 0.15 eV by exchange with itself."]}, "run_times": {"this_property": ["Our DFT code, r²SCAN DFPT permittivity and Born charges with their ground state (8 atoms, 5×5×5 k-mesh, 7×7×7 k-mesh for the density and further k-points of its own for the field's response): 25 s on 16 vCPUs (AMD EPYC).", "Our DFT code, RPA@r²SCAN dielectric matrix at one q-point with its ground state (8 atoms, 4 k-points, 968 empty bands, 150 eV screening cutoff): 12 s on 16 vCPUs (AMD EPYC).", "Our DFT code, DD-RSH-CAM single point (8 atoms, 54 k-points): 22 s on 16 vCPUs (AMD EPYC).", "Our DFT code, r²SCAN single point, 2 runs (8 atoms): 5 s (54 k-points) and 8 s (256 k-points) on 4 vCPUs (AMD EPYC).", "Our DFT code, r²SCAN single point with band energies, 3 runs (8 atoms, 5×5×5 k-mesh): from 6 s (bands at 4 k-points) to 11 s (bands at 36 k-points) on 4 vCPUs (AMD EPYC), summing to 23 s.", "Our DFT code, HSE06 single point (8 atoms, 54 k-points): 17 s on 16 vCPUs (AMD EPYC).", "Our DFT code, r²SCAN DFPT Γ-point phonons, permittivity and Born charges with their ground state (8 atoms, 5×5×5 k-mesh, 7×7×7 k-mesh for the density and further k-points of its own for the field's response): 27 s on 16 vCPUs (AMD EPYC).", "pydefect, finite-size charge corrections, 6 runs: 2 to 3 s each on 4 vCPUs (AMD EPYC), summing to 15 s.", "Its runs, timed or not, include those on the perfect crystal, and the semilocal search for the defect's structures."]}}